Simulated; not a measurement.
{"formula": "Hf2Mn3Si4", "space_group": "P2_1/c", "property": "magnetic ground state among collinear orders", "method": {"name": "r²SCAN", "program": "dft", "known_error": "On metals of V to Ni other than oxides and halides in our tests, it told rightly whether a magnet has a net moment or is an antiferromagnet in 82 of 96, made strong magnets' net moments 14% too large on average, and gave moments to 13 of 22 that have no magnetic order. Its competing phases and elements may have used any of our builds. Put on one zero, their energies agreed within 0.13 meV per atom in nine of ten, but about one magnetic run in fifty ended in another state."}, "notes": ["The moments are spins alone, and a site's is that within a sphere whose radius is about 0.4 of its atom's shortest bond.", "A label such as Mn1 counts that element's sites, in the structure's order.", "The values with spin–orbit coupling rest on a further run, with no atom moved and the spins started along c. All the others leave it out.", "Plain r²SCAN's moments in the antiferromagnetic metals that we tested were about right where the measured ones are large, but 1 to 2 μB too high where those are about 2 μB or less. Plain r²SCAN also gives moments, small or large, to many metals that have no magnetic order."], "caution": "Some of these results are doubtful; see the notes after them.", "structure": {"cell": {"a": 6.499, "b": 6.588, "c": 6.454, "beta": 109.78}, "sites": [["Hf", "4e", 0.3095, 0.1727, 0.4397], ["Mn", "2a", 0, 0, 0], ["Mn", "4e", 0.2574, 0.6645, 0.254], ["Si", "4e", 0.0044, 0.6291, 0.8688], ["Si", "4e", 0.4148, 0.5458, 0.6409]], "relaxed_in": "r²SCAN", "starting_structure": "a calculated one from the Alexandria database"}, "values": {"magnetic_order": "antiferromagnetic", "kind_of_order_is_decided_in_this_method": true, "net_moment_μB_per_formula_unit": 0.0, "site_moments_μB": {"Hf": [0.04, -0.04], "Mn1": [2.96, -2.96], "Mn2": [2.76, -2.76], "Si1": [0.07, -0.07], "Si2": [0.03, -0.03]}, "with_spin_orbit": {"sizes_of_spin_moments_μB": {"Mn": {"from": 2.75, "to": 2.95}}}, "without_it_on_the_same_k_points": {"sizes_of_spin_moments_μB": {"Mn": {"from": 2.75, "to": 2.96}}}, "list_of_orders": [{"order": "the ground state's order (spins opposed in none of the Mn1–Mn2 pairs at 2.87 Å, half of the Mn2–Mn2 pairs at 4.34 Å and none of the Mn1–Mn1 pairs at 4.60 Å)", "energy_meV_per_magnetic_atom": -18.1}, {"order": "parallel spins", "energy_meV_per_magnetic_atom": 0}, {"order": "spins opposed in half of the Mn1–Mn2 pairs at 2.87 Å, all of the Mn2–Mn2 pairs at 4.34 Å and none of the Mn1–Mn1 pairs at 4.60 Å", "energy_meV_per_magnetic_atom": 48}, {"order": "spins opposed in all of the Mn1–Mn2 pairs at 2.87 Å, half of the Mn2–Mn2 pairs at 4.34 Å and none of the Mn1–Mn1 pairs at 4.60 Å", "energy_meV_per_magnetic_atom": 131}]}, "ground_state": {"method": "r²SCAN", "program": "dft", "energy_above_hull_meV_per_atom": 11}, "notes_on_the_results": {"notes": ["By their coarse meshes of k-points, the list's energies can be several meV off.", "Spins are parallel out to 3.42 Å, and opposed in all of the Mn2–Mn2 pairs at 4.24 Å and in none at 4.38 Å. The spins form (100) layers 1.6 to 3.0 Å apart, three up and three down.", "This is the lowest state found from 18 collinear starts. The list's distances and energies, per Mn, are from rougher runs with fewer k-points, on the structure relaxed from parallel spins. With the two compared states relaxed and with the full k-points, this state lies 29 meV per Mn below parallel spins. The list leaves out further states, from +49 up."]}}